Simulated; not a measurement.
{"material": "amorphous SiO₂/largely crystalline HfO₂ with an oxide layer of 50% Lu and 50% Yb", "family": "dipole layers between amorphous silica and largely crystalline hafnia", "design": {"dopant": "Lu", "codopant": "Yb", "share": 50}, "added_cations_1e14_per_cm2": {"Lu": 3.63, "Yb": 3.63}, "method": "Learned potentials made this structure. NEP89 quenched the two films, and PET-MAD relaxed them, and then, with every mass set to 25 u, melted the middle of the stack at 5000 K, held it at 3200 K for 4.5 ps, cooled it to 1400 K in 9 ps and then to 100 K, and relaxed it. r²SCAN in VASP at 420 eV (PAW, Γ point, dipole correction) then relaxed it for up to 12 steps, towards 0.12 eV/Å. Atoms tagged 0 stayed where the potentials put them, and those tagged 2 moved as one body. A threshold shift is the vacuum step of a blank, which is the same stack with a layer of HfO₂, less this stack's. The learned potential is poor for open 4f shells, so it melted Lu in place of Yb, and only the DFT relaxation tells the two apart. There Yb is trivalent, with its 4f electrons held in the core, so their levels are left out of the gap. Our DFT code has no PAW file of Eu, Gd or Yb with 4f in the core, so VASP calculated these cells. The undoped ones are our DFT code's.", "check_against_measurements": "This method missed its check: for six elements, differences between mean shifts were 0.32 V off, where 0.25 was allowed and predicting no change gives 0.44. That supports a large change's direction, and not its size. The other quantities are unchecked. No measured shift was compared for Lu. No measured shift was compared for Yb.", "limits": "There is no silicon channel, gate metal or fixed charge, and the layer was put at the interface by hand. The potentials have no explicit long-range electrostatics. PET-MAD's energies favour large dipoles more than r²SCAN's do, so it probably exaggerates differences between layers. The slab's free faces can set its gap. The melt's height is fixed by an assumed volume for each oxide, which the added thickness mostly repeats.", "note": "This is one small glass. Its step scatters from glass to glass by 0.6 to 1.2 V, depending on the layer, so only the mean of many is a prediction. A state's shares are of its weight inside VASP's PAW spheres, and another division would give other shares.", "zero_of_the_shifts": "The blank only adds HfO₂ to HfO₂, which should shift nothing, yet its vacuum step lies 0.26 ± 0.05 V from that of the stack with no layer, for an unknown cause. So the zero of these shifts is unsure by about that much, and those from the blank were mostly more negative than the measured ones.", "threshold_shift_of_all_cells_V": {"mean": -0.288, "standard_error": 0.083, "cells": 128, "mean_from_the_stack_with_no_layer": -0.023}, "r2SCAN": {"vacuum_step_hafnia_less_silica_eV": -1.094, "slab_gap_eV": 4.126, "highest_filled_state_shares": {"O": 0.84, "Si": 0.0, "Hf": 0.03, "Lu": 0.08, "Yb": 0.05}, "lowest_empty_state_shares": {"O": 0.15, "Si": 0.0, "Hf": 0.85, "Lu": 0.0, "Yb": 0.0}, "threshold_shift_V": 0.327, "largest_force_left_eV_per_angstrom": 0.322, "dopants": {"Lu": {"effective_coordination_number": 4.86, "oxygen_bond_angstrom": 2.158, "share_of_its_oxygens_on_Si": 0.31, "share_of_its_oxygens_on_Hf": 0.62}, "Yb": {"effective_coordination_number": 5.94, "oxygen_bond_angstrom": 2.212, "share_of_its_oxygens_on_Si": 0.19, "share_of_its_oxygens_on_Hf": 0.71}}, "Si_O_Si_bridges": 44, "oxygens_on_one_Si": 8, "O_O_bonds": 0}, "structure_from_the_learned_potentials": {"cell_angstrom": [10.5, 10.5, 29.0], "elements": "O Si Si O O Si Si O O Si O O O O O O Si Si O O O O O Si O O O O O Si O O Si Si Si O O O O O Si O Si O O Si O Si O O O O O O Si Si Si O Si O Si O O O O O Si Si Si O O O O O Hf O O O O O Hf O Hf O Hf O O O O Hf O O O O O Hf O Hf Hf O Hf O O Hf Hf O O O O Hf O O Hf O O Hf Hf O Hf Hf O Hf Hf O O O Hf O O O O Hf O Hf O O Hf Hf O O O O O O O Lu O Yb O O Lu Yb O O Lu O O Yb O Yb O O O Lu", "tags": "10001001011011011111001100001111101001110010110010011001110010110010011122221221212122121122222112222121121211221221121211111121211221122211111111111111111111111111", "positions_angstrom": [[2.634, 0.023, 12.112], [0.858, 0.258, 6.492], [0.683, 7.931, 6.144], [0.767, 7.976, 7.775], [8.161, 1.734, 13.776], [5.648, 7.048, 6.399], [1.409, 3.101, 6.558], [4.603, 5.685, 12.604], [6.904, 7.275, 5.347], [3.578, 1.248, 11.575], [9.561, 0.028, 12.246], [8.52, 2.298, 8.02], [3.889, 2.388, 12.654], [4.867, 0.499, 10.93], [2.857, 6.079, 7.864], [6.129, 7.696, 11.94], [4.687, 6.971, 11.664], [8.17, 0.262, 13.135], [8.825, 8.05, 12.057], [2.141, 8.984, 9.915], [10.346, 3.455, 6.299], [1.143, 9.414, 5.61], [0.276, 3.625, 14.386], [9.941, 9.12, 11.507], [4.306, 6.373, 5.743], [8.108, 4.556, 6.798], [7.948, 8.412, 7.431], [8.141, 2.042, 5.547], [7.01, 10.321, 12.099], [7.86, 2.756, 9.43], [0.86, 8.612, 12.153], [2.048, 6.171, 10.302], [7.532, 7.057, 12.423], [8.178, 8.204, 5.811], [6.391, 0.191, 10.644], [1.36, 10.481, 8.015], [1.685, 6.778, 5.617], [2.836, 1.744, 10.207], [6.489, 9.547, 9.466], [8.49, 7.761, 16.522], [8.206, 0.493, 6.1], [6.148, 6.028, 7.547], [1.144, 5.172, 11.173], [6.993, 0.261, 7.195], [10.154, 5.75, 11.141], [2.34, 9.04, 11.533], [1.627, 2.932, 8.145], [8.802, 3.104, 6.623], [10.092, 9.271, 9.885], [5.395, 8.51, 7.128], [6.852, 3.969, 9.049], [1.18, 3.698, 10.545], [4.566, 6.593, 10.051], [9.749, 0.4, 6.615], [2.838, 5.842, 6.27], [2.328, 3.103, 9.575], [8.768, 5.184, 10.556], [7.662, 5.65, 11.627], [6.639, 9.308, 7.864], [1.596, 1.596, 5.924], [1.175, 4.896, 14.176], [2.412, 4.269, 5.985], [7.731, 6.816, 14.007], [7.19, 1.505, 10.137], [9.667, 7.594, 5.621], [8.064, 9.692, 5.106], [3.333, 5.786, 9.382], [0.899, 9.18, 8.866], [7.376, 5.182, 8.116], [8.458, 5.896, 9.106], [1.72, 5.085, 12.664], [3.554, 4.177, 9.481], [4.518, 6.529, 22.083], [4.188, 8.278, 23.894], [3.039, 10.029, 23.468], [6.996, 4.779, 23.848], [0.436, 6.248, 14.691], [9.441, 8.282, 23.891], [7.039, 10.032, 21.888], [0.498, 8.399, 16.272], [0.375, 1.279, 22.362], [0.687, 2.964, 18.088], [5.632, 4.778, 22.369], [3.06, 8.31, 19.513], [3.042, 3.028, 23.466], [1.744, 4.784, 23.844], [1.122, 0.53, 15.073], [7.045, 6.523, 21.886], [8.33, 8.324, 19.896], [7.212, 9.943, 19.765], [4.515, 3.029, 22.075], [4.514, 10.032, 22.083], [9.766, 6.532, 22.078], [1.743, 1.279, 23.834], [9.44, 4.784, 23.894], [2.05, 10.046, 19.751], [5.924, 1.307, 16.441], [8.295, 6.529, 23.471], [5.63, 1.281, 22.373], [9.438, 1.275, 23.89], [8.294, 3.03, 23.476], [3.357, 6.212, 17.925], [1.79, 3.033, 21.882], [1.99, 3.02, 19.69], [4.601, 4.77, 18.624], [7.045, 3.03, 21.89], [3.149, 1.258, 19.879], [9.766, 3.033, 22.086], [0.595, 1.344, 20.214], [9.75, 1.345, 18.555], [9.76, 10.029, 22.073], [6.999, 8.279, 23.84], [7.088, 2.98, 16.278], [1.79, 10.026, 21.881], [1.794, 6.528, 21.881], [7.17, 2.892, 19.889], [7.097, 6.692, 19.817], [4.184, 1.284, 23.894], [1.818, 9.883, 16.419], [3.042, 6.528, 23.469], [3.222, 4.799, 20.063], [4.687, 1.29, 18.282], [1.955, 6.517, 19.712], [0.642, 8.215, 20.168], [0.734, 6.322, 17.994], [0.707, 10.244, 18.181], [0.381, 4.783, 22.367], [0.661, 4.764, 20.143], [1.747, 8.281, 23.838], [6.18, 3.25, 18.11], [8.313, 9.774, 14.449], [8.293, 10.028, 23.47], [6.996, 1.283, 23.849], [9.868, 4.696, 18.081], [5.833, 8.263, 20.253], [4.186, 4.775, 23.889], [0.379, 8.283, 22.363], [5.628, 8.28, 22.37], [8.774, 6.071, 18.964], [5.795, 1.356, 20.099], [6.062, 4.753, 20.229], [8.405, 4.608, 16.625], [8.326, 1.156, 20.03], [8.558, 10.108, 18.066], [3.315, 10.404, 17.771], [10.039, 1.824, 14.831], [8.875, 1.858, 16.632], [4.268, 4.112, 13.811], [3.512, 8.05, 12.003], [5.908, 4.261, 15.277], [9.549, 7.927, 14.707], [1.978, 6.654, 16.243], [8.879, 3.277, 19.06], [2.601, 4.877, 15.02], [7.139, 9.853, 16.37], [5.876, 8.212, 16.132], [5.871, 9.978, 18.262], [9.778, 8.19, 18.283], [8.871, 3.558, 10.428], [4.532, 8.251, 17.801], [5.974, 6.328, 18.115], [3.584, 3.071, 18.147], [3.112, 8.372, 16.128], [6.942, 6.37, 16.009]]}, "structure_after_r2SCAN": {"cell_angstrom": [10.5, 10.5, 29.0], "elements": "O Si Si O O Si Si O O Si O O O O O O Si Si O O O O O Si O O O O O Si O O Si Si Si O O O O O Si O Si O O Si O Si O O O O O O Si Si Si O Si O Si O O O O O Si Si Si O O O O O Hf O O O O O Hf O Hf O Hf O O O O Hf O O O O O Hf O Hf Hf O Hf O O Hf Hf O O O O Hf O O Hf O O Hf Hf O Hf Hf O Hf Hf O O O Hf O O O O Hf O Hf O O Hf Hf O O O O O O O Lu O Yb O O Lu Yb O O Lu O O Yb O Yb O O O Lu", "tags": "10001001011011011111001100001111101001110010110010011001110010110010011122221221212122121122222112222121121211221221121211111121211221122211111111111111111111111111", "positions_angstrom": [[2.614, -0.078, 12.116], [0.858, 0.258, 6.492], [0.683, 7.931, 6.144], [0.767, 7.976, 7.775], [7.937, 1.633, 13.901], [5.648, 7.048, 6.399], [1.409, 3.101, 6.558], [4.598, 5.612, 12.626], [6.904, 7.275, 5.347], [3.523, 1.134, 11.512], [9.418, 0.095, 12.19], [8.52, 2.298, 8.02], [3.917, 2.244, 12.585], [4.758, 0.41, 10.745], [2.857, 6.079, 7.864], [5.987, 7.715, 11.954], [4.575, 6.916, 11.718], [8.025, 0.202, 13.122], [8.662, 8.095, 11.844], [2.097, 8.922, 9.942], [10.346, 3.455, 6.299], [1.143, 9.414, 5.61], [0.275, 3.307, 14.036], [9.82, 9.174, 11.441], [4.306, 6.373, 5.743], [8.108, 4.556, 6.798], [7.948, 8.412, 7.431], [8.141, 2.042, 5.547], [6.844, 10.345, 12.097], [7.832, 2.731, 9.427], [0.702, 8.627, 12.149], [1.877, 6.149, 10.225], [7.428, 7.063, 12.292], [8.178, 8.204, 5.811], [6.315, 0.172, 10.595], [1.36, 10.481, 8.015], [1.685, 6.778, 5.617], [2.694, 1.697, 10.231], [6.522, 9.505, 9.465], [8.528, 7.441, 16.29], [8.206, 0.493, 6.1], [6.148, 6.028, 7.547], [1.046, 5.124, 11.139], [6.993, 0.261, 7.195], [10.048, 5.679, 11.274], [2.232, 8.953, 11.567], [1.627, 2.932, 8.145], [8.802, 3.104, 6.623], [10.068, 9.35, 9.839], [5.395, 8.51, 7.128], [6.852, 3.969, 9.049], [1.028, 3.666, 10.481], [4.44, 6.581, 10.102], [9.749, 0.4, 6.615], [2.838, 5.842, 6.27], [2.244, 3.073, 9.602], [8.706, 5.143, 10.554], [7.494, 5.676, 11.459], [6.639, 9.308, 7.864], [1.596, 1.596, 5.924], [1.141, 4.618, 14.013], [2.412, 4.269, 5.985], [7.756, 6.701, 13.825], [7.121, 1.484, 10.105], [9.667, 7.594, 5.621], [8.064, 9.692, 5.106], [3.232, 5.772, 9.4], [0.899, 9.18, 8.866], [7.376, 5.182, 8.116], [8.518, 5.844, 9.075], [1.772, 4.974, 12.558], [3.46, 4.164, 9.563], [4.475, 6.214, 21.756], [4.144, 7.963, 23.566], [2.996, 9.714, 23.141], [6.953, 4.464, 23.52], [0.353, 5.933, 14.545], [9.398, 7.966, 23.564], [6.996, 9.717, 21.561], [0.531, 8.139, 16.021], [0.332, 0.964, 22.034], [0.711, 2.662, 17.809], [5.589, 4.463, 22.042], [3.011, 8.022, 19.199], [2.999, 2.713, 23.138], [1.701, 4.469, 23.517], [1.178, 0.314, 14.891], [7.002, 6.208, 21.559], [8.289, 7.999, 19.595], [7.204, 9.632, 19.476], [4.472, 2.714, 21.748], [4.47, 9.716, 21.756], [9.723, 6.217, 21.751], [1.7, 0.964, 23.507], [9.397, 4.469, 23.567], [2.048, 9.779, 19.466], [5.988, 0.976, 16.154], [8.252, 6.214, 23.144], [5.587, 0.966, 22.045], [9.395, 0.96, 23.562], [8.25, 2.715, 23.149], [3.366, 5.915, 17.661], [1.747, 2.718, 21.554], [2.007, 2.716, 19.39], [4.605, 4.449, 18.312], [7.002, 2.714, 21.562], [3.149, 0.974, 19.599], [9.723, 2.718, 21.758], [0.593, 1.026, 19.92], [9.746, 1.036, 18.296], [9.716, 9.714, 21.746], [6.956, 7.963, 23.512], [7.169, 2.624, 15.871], [1.747, 9.711, 21.553], [1.751, 6.213, 21.554], [7.159, 2.586, 19.563], [7.078, 6.368, 19.515], [4.141, 0.968, 23.566], [1.867, 9.607, 16.186], [2.999, 6.213, 23.142], [3.211, 4.478, 19.745], [4.73, 1.003, 17.977], [1.948, 6.213, 19.426], [0.615, 7.885, 19.884], [0.717, 6.033, 17.743], [0.72, 9.945, 17.909], [0.338, 4.468, 22.039], [0.641, 4.456, 19.836], [1.703, 7.966, 23.511], [6.206, 2.894, 17.789], [8.329, 9.609, 14.307], [8.25, 9.713, 23.143], [6.953, 0.968, 23.521], [9.874, 4.375, 17.847], [5.796, 7.934, 19.926], [4.143, 4.46, 23.561], [0.336, 7.967, 22.036], [5.585, 7.965, 22.042], [8.748, 5.732, 18.698], [5.783, 1.051, 19.797], [6.021, 4.434, 19.915], [8.433, 4.255, 16.361], [8.294, 0.85, 19.729], [8.568, 9.797, 17.804], [3.34, 10.145, 17.492], [10.089, 1.53, 14.597], [8.977, 1.571, 16.411], [4.264, 3.942, 13.731], [3.319, 7.894, 12.096], [5.946, 4.024, 15.083], [9.587, 7.694, 14.533], [1.97, 6.393, 16.032], [8.911, 2.961, 18.83], [2.528, 4.56, 14.911], [7.129, 9.513, 16.167], [5.919, 7.871, 15.901], [5.87, 9.674, 17.984], [9.79, 7.882, 18.039], [8.801, 3.513, 10.478], [4.553, 7.924, 17.542], [5.98, 5.995, 17.814], [3.602, 2.754, 17.846], [3.141, 8.093, 15.876], [6.997, 6.047, 15.792]]}, "run_times": ["melt and quench of 2 cells with the learned potential PET-MAD, 64 runs (164 atoms): 2,031 to 5,452 s each on 4 vCPUs (AMD EPYC, Intel Xeon).", "r²SCAN relaxation in VASP, 128 runs (164 atoms): 2,058 to 8,592 s each on 16 vCPUs (AMD EPYC, Intel Xeon).", "HSE06 single point in VASP, 4 runs (164 atoms): 1,301 to 2,022 s each on 16 vCPUs (AMD EPYC, Intel Xeon)."]}